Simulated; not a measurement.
{"formula": "Ti7O13", "space_group": "P-1", "property": "electronic permittivity and Born charges", "method": {"name": "HSE06 perturbation theory, with the ions held, on the structure from r²SCAN+U (U = 1.4 eV on Ti), in its magnetic order and averaged over that order's domains", "program": "dft", "known_error": "In our tests of HSE06 on 15 magnetic insulators, beside four in which it gave no value or didn't finish, the electronic permittivity was typically 6% from the measured one, and no crystal's mean error was much over 10%, except in two compounds of Eu, whose values were 20 and 51% too high."}, "notes": ["The indices and the reflectance, at normal incidence, hold well below the gap and above the vibrations, and the polarisability is by Clausius and Mossotti's relation. A single permittivity is a mean over directions, and the single index and the reflectance follow from the mean electronic permittivity. The principal indices are listed lowest first, and the birefringence is their spread.", "Tensors have x along a and y in the plane of a and b, and a Born tensor is that of the atom at its site's listed position, with a row for each direction of the field. An element's sites are numbered in the structure's order.", "The structure's stability wasn't tested in HSE06.", "The remaining notes are on the crystal's structure and ground state.", "r²SCAN+U can choose the wrong magnetic order, or give one to a crystal that really has none.", "A U can give moments to a compound with one d electron that really has none, as it does the metal SrVO₃, and VO₂, whose ions really pair."], "caution": "Some of these results are doubtful; see the notes after them.", "values": {"electronic_permittivity": 6.43, "refractive_index": 2.54, "principal_refractive_indices": [2.339, 2.394, 2.846], "birefringence": 0.508, "reflectance_below_the_gap": 0.189, "electronic_polarisability_Å3_per_formula_unit": 32.8, "electronic_permittivity_tensor": [[6.64, -0.82, -0.88], [-0.82, 6.47, 0.77], [-0.88, 0.77, 6.18]], "born_charges_e": [{"site": "Ti1", "mean": 3.17, "tensor": [[3.14, -0.39, 1.7], [0.41, 2.27, -0.67], [1.64, -0.7, 4.09]]}, {"site": "Ti2", "mean": 3.58, "tensor": [[3.74, 1.86, -0.24], [1.49, 4.31, -1.35], [-0.36, -0.68, 2.7]]}, {"site": "Ti3", "mean": 3.29, "tensor": [[3.37, 0.38, 1.33], [-0.14, 2.81, -0.51], [1.3, -0.98, 3.67]]}, {"site": "Ti4", "mean": 5.26, "tensor": [[5.34, -0.77, -0.38], [-0.24, 5.41, 0.39], [-0.37, 0.18, 5.03]]}, {"site": "Ti5", "mean": 6.41, "tensor": [[6.64, -0.82, -0.37], [-1.34, 5.92, 0.87], [-0.91, 0.7, 6.67]]}, {"site": "Ti6", "mean": 5.89, "tensor": [[5.83, -0.31, -1.09], [-0.33, 6.4, 0.2], [-0.9, 0.68, 5.44]]}, {"site": "Ti7", "mean": 6.17, "tensor": [[6.24, 0.57, -0.53], [-0.23, 6.6, -0.14], [-0.82, 0.36, 5.67]]}, {"site": "Ti8", "mean": 6.19, "tensor": [[6.16, -1.32, -0.15], [-0.38, 6.26, 0.57], [-0.04, 0.68, 6.14]]}, {"site": "O1", "mean": -2.79, "tensor": [[-2.8, 0.76, -0.66], [0.8, -1.85, -0.15], [-1.85, 0.49, -3.72]]}, {"site": "O2", "mean": -2.37, "tensor": [[-2.47, -0.84, 0.28], [-0.88, -2.5, 0.4], [0.32, 0.67, -2.16]]}, {"site": "O3", "mean": -2.61, "tensor": [[-2.74, -0.33, 1.01], [-1.4, -3.33, 0.46], [0.51, -0.19, -1.77]]}, {"site": "O4", "mean": -2.5, "tensor": [[-2.36, -1.18, 0], [-0.58, -2.81, -0.39], [0.18, -0.24, -2.32]]}, {"site": "O5", "mean": -2.89, "tensor": [[-2.86, 1.17, 0.14], [1.0, -2.03, -0.88], [-0.18, -0.6, -3.79]]}, {"site": "O6", "mean": -2.78, "tensor": [[-1.62, 0.12, 0.01], [-0.25, -3.65, -0.07], [-0.01, -0.26, -3.05]]}, {"site": "O7", "mean": -2.95, "tensor": [[-2.86, 1.01, -0.66], [1.09, -2.35, -0.59], [-0.38, -0.69, -3.63]]}, {"site": "O8", "mean": -2.73, "tensor": [[-2.51, -1.19, 0.67], [-0.93, -3.95, -0.02], [0.72, 0.49, -1.74]]}, {"site": "O9", "mean": -3.16, "tensor": [[-2.94, -0.72, 1.03], [-1.13, -4.51, 0.05], [1.16, -0.2, -2.05]]}, {"site": "O10", "mean": -2.66, "tensor": [[-2.81, 0.45, -1.85], [1.09, -1.84, 0.76], [-0.56, -0.32, -3.35]]}, {"site": "O11", "mean": -3.0, "tensor": [[-3.05, 1.24, -0.98], [1.51, -2.42, 0.35], [-0.71, -0.16, -3.53]]}, {"site": "O12", "mean": -2.79, "tensor": [[-4.22, 1.56, -0.26], [1.57, -1.78, 0.22], [0.25, 0.47, -2.36]]}, {"site": "O13", "mean": -3.35, "tensor": [[-3.8, -0.5, 1.73], [-0.17, -3.7, -0.52], [1.65, -0.37, -2.56]]}]}, "structure": {"cell": {"a": 5.585, "b": 7.147, "c": 11.329, "alpha": 83.6, "beta": 89.39, "gamma": 71.47}, "sites": [["Ti", "1a", 0, 0, 0], ["Ti", "1c", 0, 0.5, 0], ["Ti", "2i", 0.2062, 0.2871, 0.5573], ["Ti", "2i", 0.2132, 0.7857, 0.5538], ["Ti", "2i", 0.2093, 0.4919, 0.2948], ["Ti", "2i", 0.215, 0.9963, 0.292], ["Ti", "2i", 0.3903, 0.2597, 0.8536], ["Ti", "2i", 0.3901, 0.7609, 0.8574], ["O", "2i", 0.0406, 0.4186, 0.8274], ["O", "2i", 0.0467, 0.5775, 0.5909], ["O", "2i", 0.1184, 0.7256, 0.9442], ["O", "2i", 0.132, 0.7357, 0.3773], ["O", "2i", 0.149, 0.8675, 0.7053], ["O", "2i", 0.2031, 0.0416, 0.4697], ["O", "2i", 0.2419, 0.9046, 0.1419], ["O", "2i", 0.291, 0.0273, 0.8944], ["O", "2i", 0.3153, 0.217, 0.2487], ["O", "2i", 0.3725, 0.3261, 0.011], ["O", "2i", 0.4372, 0.1844, 0.6858], ["O", "2i", 0.4529, 0.3464, 0.44], ["O", "2i", 0.5082, 0.4955, 0.7954]], "relaxed_in": "r²SCAN+U (U = 1.4 eV on Ti)", "starting_structure": "a measured one from the Crystallography Open Database"}, "ground_state": {"method": "r²SCAN+U", "program": "dft", "energy_above_hull_meV_per_atom": 3, "magnetic_order": "ferrimagnetic", "kind_of_order_is_decided_in_this_method": false}, "notes_on_the_results": {"notes": ["Where the gap without exact exchange is narrow or closed, as it is here, HSE06's electronic permittivity can be far off.", "The remaining notes are on the crystal's structure and ground state.", "The magnetic order is undecided, since the lowest states are too close to rank with confidence."]}, "run_times": {"this_property": ["HSE06 single point (40 atoms, 24 k-points, spin-polarised): 40 min on 16 vCPUs (AMD EPYC).", "HSE06 DFPT permittivity and Born charges with their ground state (40 atoms, 24 k-points, spin-polarised): 3.1 h on 32 vCPUs (AMD EPYC).", "Together these used 110 vCPU-hours."]}}